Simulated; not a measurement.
{"formula": "BaFe2Si2O7", "space_group": "P2_1/c", "property": "effective masses", "method": {"name": "r²SCAN+U without spin–orbit coupling or phonons, as the bare bands' conductivity masses, averaged over each edge's carriers at 300 K", "program": "The DFT code and BoltzTraP2 26.3.1"}, "notes": ["A carrier's mass is the harmonic mean over directions.", "The distance to the next band is the least at one k-point, among the states within 0.1 eV of the edge.", "A density-of-states mass is that of one band with both spins which would hold as many carriers.", "The moments are held in their order, which a real crystal may have lost at 300 K. Another order, even of nearly the same energy, can halve or double a heavy mass.", "Values are capped at 50 mₑ. A heavier mass is only rough, and the interpolation's noise can make it far too light.", "These masses can depend strongly on the U, and with the same U two codes differed by a quarter in one of our tests. Real carriers in such a crystal may hop as small polarons, which are left out.", "Coordinates of k are in the reciprocal axes of the conventional cell.", "The remaining notes are on the crystal's structure and ground state.", "In our tests on oxides, the gap in r²SCAN with a U missed measured ones by 0.5 eV on average, and was about as often too wide as too narrow.", "r²SCAN+U can choose the wrong magnetic order, or give one to a crystal that really has none."], "caution": "Some of these results are doubtful; see the notes after them.", "values": {"electron_mass_mₑ": 0.5, "electron_masses_by_direction_mₑ": {"at 4° from the normal to the bc plane": 0.46, "across that direction": 0.52}, "electron_density_of_states_mass_mₑ": 0.31, "effective_density_of_conduction_states_at_300_K_per_cm3": 4.4e+18, "conduction_bottom_at": "Γ", "distance_to_the_next_conduction_band_of_its_spin_eV": 0.32, "distance_to_the_conduction_bottom_of_the_other_spin_eV": 0.12, "hole_mass_mₑ": 6.0, "hole_masses_by_direction_mₑ": {"along c": 2.0, "normal to the bc plane": "over 50", "along b": "over 50"}, "hole_density_of_states_mass_mₑ": 7.8, "effective_density_of_valence_states_at_300_K_per_cm3": 5.5e+20, "valence_top_at": "zone-boundary point k = (0.5, 0, 0)", "distance_to_the_next_valence_band_of_its_spin_eV": 0.0, "distance_to_the_valence_top_of_the_other_spin_eV": 0.07}, "structure": {"cell": {"a": 7.519, "b": 13.752, "c": 7.115, "beta": 118.43}, "sites": [["Ba", "4e", 0.0135, 0.1446, 0.207], ["Fe", "4e", 0.461, 0.0038, 0.2067], ["Fe", "4e", 0.4961, 0.7433, 0.3046], ["Si", "4e", 0.2235, 0.1076, 0.7967], ["Si", "4e", 0.2219, 0.6161, 0.8794], ["O", "4e", 0.0103, 0.6213, 0.9015], ["O", "4e", 0.2187, 0.5163, 0.7616], ["O", "4e", 0.2237, 0.7107, 0.7421], ["O", "4e", 0.2452, 0.1848, 0.9789], ["O", "4e", 0.2733, -0.0034, 0.8851], ["O", "4e", 0.3739, 0.1283, 0.6954], ["O", "4e", 0.4114, 0.6229, 0.1195]], "relaxed_in": "r²SCAN+U (U = 2.5 eV on Fe)", "starting_structure": "a calculated one from the Materials Project"}, "ground_state": {"method": "r²SCAN+U", "program": "dft", "energy_above_hull_meV_per_atom": 0, "magnetic_order": "ferrimagnetic"}, "notes_on_the_results": {"notes": ["Holes, whose edge lies at the zone-boundary point k = (0.5, 0, 0): 2.03 mₑ along c, 160 normal to the bc plane and 530 along b, with a harmonic mean of 5.99. Their density-of-states mass, that of one band with both spins which would hold as many carriers as all their valleys do, is 7.79 mₑ. At the edge's own wavevector, the next band of its spin lies 0.01 eV lower. Among the states within 0.1 eV of the edge, that vertical distance falls to zero. The other spin's edge lies about 0.07 eV lower.", "The remaining notes are on the crystal's structure and ground state.", "Its opposed Fe moments are equal, as in an antiferromagnet, and it counts as ferrimagnetic only because no symmetry relates their sites."], "on_the_method": {"known_error": "We have no test on magnets or on bands as narrow as its holes', whose masses depend strongly on the functional and the U, and whose real carriers often hop as small polarons."}}, "run_times": {"this_property": ["r²SCAN+U single point with band energies, 8 runs (48 atoms, 80 k-points, spin-polarised): from 2.0 min (bands at 40 k-points) to 7.4 min (bands at 160 k-points) on 16 vCPUs (Intel Xeon), summing to 35 min.", "BoltzTraP2, band interpolation and Boltzmann transport (48 atoms, 18 bands, 489 irreducible k-points): 31 s on 4 vCPUs (AMD EPYC).", "Together these used 9.5 vCPU-hours."]}}